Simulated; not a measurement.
{"formula": "Rb5ClF4", "space_group": "C2/m", "property": "orbital make-up of the electronic states", "method": {"name": "r²SCAN+rVV10, with Löwdin's projections of the states", "program": "our DFT code", "known_error": "In our tests on 61 crystals, our DFT code and VASP agreed within 0.05 eV on a centre and 1 point on a share nine times in ten, but another choice of orbitals often changes a share by 10 to 60% of itself, and typically moves a centre by 0.1 eV, or by 0.3 for an early metal's d and 0.7 for a metal's p."}, "notes": ["Our DFT code projects the states on free atoms' orbitals, made orthogonal by Löwdin's method, and our own script averages over energy, so counts and shares are approximate.", "A shell's centre is the mean energy of the middle 80% of its filled states, over all its element's atoms, and its marks are the means around their 10% and 90% points. Its count includes its share of the bonds, so a formally empty shell has one too.", "What a shell has below the lowest energy that is counted, as in the 2s bands of N, O and F, is left out, so its count can be short.", "Energies are from the valence-band top, and states are counted down to −12 eV, or −17 for Rb 4p. A shell may have gaps between its marks, so its centre is a mean and needn't be a level. Weight in a distant band can pull a mark far out, and the centre too.", "The shares of the highest filled and the lowest empty state are means over any states that are degenerate with them. Those within 0.3 eV can differ, since a flatter band nearby can outweigh that state.", "These states are calculated without spin–orbit coupling, which would split Rb 4p.", "The remaining notes are on the crystal's structure and ground state.", "The gap of a halide in r²SCAN+rVV10 is typically 25 to 35% too narrow, by our tests."], "caution": "Some of these results are doubtful; see the notes after them.", "values": {"filled_shells": {"Rb 4p": {"electrons_per_atom": 6.0, "centre_eV": -8.07, "lower_mark_eV": -8.4, "upper_mark_eV": -7.8}, "Cl 3p": {"electrons_per_atom": 5.8, "centre_eV": -0.4, "lower_mark_eV": -0.9, "upper_mark_eV": -0.2}, "F 2p": {"electrons_per_atom": 5.8, "centre_eV": -0.94, "lower_mark_eV": -1.2, "upper_mark_eV": -0.7}}, "shares_within_0.3_eV_of_the_valence_band_top_percent": {"Cl 3p": 91, "F 2p": 6, "the rest": 3}, "shares_within_0.3_eV_of_the_conduction_band_bottom_percent": {"F 2p": 1, "the rest": 99}, "shares_of_the_highest_filled_state_percent": {"Cl 3p": 95, "F 2p": 3, "the rest": 2}, "shares_of_the_lowest_empty_state_percent": {"the rest": 100}}, "structure": {"cell": {"a": 13.457, "b": 4.077, "c": 10.074, "beta": 119.17}, "sites": [["Rb", "2a", 0, 0, 0], ["Rb", "4i", 0.2076, 0, 0.8233], ["Rb", "4i", 0.3836, 0, 0.6198], ["Cl", "2c", 0, 0, 0.5], ["F", "4i", 0.2033, 0, 0.2848], ["F", "4i", 0.4073, 0, 0.1004]], "relaxed_in": "r²SCAN+rVV10", "starting_structure": "a calculated one from the Alexandria database"}, "ground_state": {"method": "r²SCAN+rVV10", "program": "our DFT code", "energy_above_hull_meV_per_atom": 33, "magnetic_order": "none"}, "notes_on_the_results": {"notes": ["The highest energy at which Rb 4p holds most of the states is −7.71 eV, and the next band begins 6.35 eV above that.", "The rest of the states lies in shells that aren't named, such as most elements' outer s, or in no orbital, as between the atoms. At the conduction-band bottom it is so large that the named shells are a poor description. Most metals' empty p shells aren't projected on, so their neighbours' counts and shares take in part of that weight."]}, "run_times": {"this_property": ["Our DFT code, r²SCAN+rVV10 single point with density of states (10 atoms, 7×7×7 k-mesh, 15×15×15 k-mesh for the density of states): 60 s on 16 vCPUs (Intel Xeon)."]}}